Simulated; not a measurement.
{"formula": "TmNi4Cd", "space_group": "F-43m", "property": "optical response and colour of a metal", "method": {"name": "r²SCAN", "program": "our DFT code", "known_error": "In our tests on 21 metals, its reflectance near 633 nm missed the measured one by 4 percentage points in the median, but by 19 to 28 in copper, TiN and AuAl₂, and in an earlier test by 38 in VN."}, "notes": ["The spectrum is that of independent particles, without local fields or spin–orbit coupling. The free electrons' damping isn't calculated, but taken as 0.1 eV. The transitions between bands are smeared by 0.1 eV, and their lifetimes, which would smooth peaks and dips, are left out.", "A reflectance is a flat surface's at normal incidence, and the colour is that of its mirror reflection in daylight. They and ε are means over polarisations. The film is free-standing and has that mean ε, and the sunlight is AM1.5G. The sphere is far smaller than the wavelength, and a value for a range is a mean over photon energy.", "The 4f electrons of Tm are held in the core, so every transition from or to them is missing.", "The lowest plasmon is taken as the first energy at which ε₁ rises through zero with an ε₂ under 2, or under 5 if that zero is sharp. The strongest peak of energy loss can lie far higher. Over 8 eV ε₁ often grazes zero, so the plasmon can be many eV wide, and another zero could have counted. Its energy hasn't been tested against measurement.", "The remaining notes are on the crystal's structure and ground state.", "Tm is calculated as trivalent, with its 4f electrons held in the core, so their moment and levels are left out. Its PAW file is pslibrary's, regenerated with an added f projector that was set by agreement with VASP."], "caution": "The crystal's structure or ground state is in some doubt; see the notes after the results.", "values": {"unscreened_plasma_energy_of_free_electrons_eV": 3.76, "lowest_plasmon_eV": 9.01, "interband_onset_eV": null, "reflectance_percent": {"450 nm": 46, "550 nm": 62, "633 nm": 68, "650 nm": 69}, "permittivity_at_633_nm": {"ε1": -12, "ε2": 18}, "interband_ε2": {"0.5 eV": 74, "0.75 eV": 76, "1 eV": 40, "1.25 eV": 41, "1.5 eV": 32, "2 eV": 17, "3 eV": 9.2, "5 eV": 7.0}, "plasmonic_quality_−ε1/ε2_at_633_nm": 0.68, "colour_CIELAB": {"L*": 83, "a*": 0, "b*": 14, "C*": 14}, "sunlight_absorbed_by_an_opaque_piece_percent": 37, "daylight_through_a_10_nm_film_percent": 30, "absorption_of_a_small_sphere_in_water_um2_per_um3": {"400 to 700 nm": 22, "700 to 1350 nm": 4.0}, "mean_interband_ε2_from_800_to_2500_nm": 53}, "structure": {"cell": {"a": 6.914}, "sites": [["Tm", "4a", 0, 0, 0], ["Ni", "16e", 0.6241, 0.6241, 0.6241], ["Cd", "4c", 0.25, 0.25, 0.25]], "relaxed_in": "r²SCAN", "starting_structure": "a calculated one from the Materials Project"}, "ground_state": {"method": "r²SCAN", "program": "our DFT code", "energy_above_hull_meV_per_atom": 0, "magnetic_order_without_4f_moments": "none", "kind_of_order_is_decided_in_this_method": false}, "notes_on_the_results": {"notes": ["The mean ε₁ first rises through zero at 0.39 eV, but with an ε₂ of 68 that is too damped to count as a plasmon. The lowest zero that is sharp, or has little loss, is the plasmon at 9.01 eV.", "Up to 8 eV, the mean ε₂ of the transitions between bands has local peaks of 90 at 0.6 eV, 13 at 4.3 eV and 8.7 at 5.4 eV. It is already over 1 at 0.3 eV, the lowest energy that is looked at, so no onset is given. A clear window, in which it stays under 1 just above the plasmon, is looked for only where the plasmon lies under 5 eV.", "Between 0.5 and 5 eV, a small sphere of it in water absorbs with its most prominent peak at 4.79 eV, where its cross-section for each volume is 70 μm² per μm³ and ε is −1.8 + 7.0i. The sphere's plasmon needs ε₁ near −3.5 and a small ε₂.", "The remaining notes are on the crystal's structure and ground state.", "A rougher run with a net moment of 1 μB held in the primitive cell lay 6.0 meV per atom lower, so a state with moments probably lies lower."]}, "run_times": {"this_property": ["Our DFT code, r²SCAN single point with independent-particle optics (6 atoms, 9×9×9 k-mesh, 52 empty bands): 2.5 min on 4 vCPUs (AMD EPYC)."]}}